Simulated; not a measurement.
{"formula": "Ta3SBr7", "space_group": "Cm", "property": "large polarons", "method": {"name": "r²SCAN+rVV10, by Fröhlich's model and Feynman's solution of it, from the band masses, the Born charges and the vibrations at Γ, with the response to a field in r²SCAN", "program": "dft", "known_error": "In our tests on six simple semiconductors and halides, the electrons' coupling lay within 20% of the value that follows from measurements in five (listed by Devreese, arXiv:cond-mat/0004497) and was half of it in CuCl (whose measured phonon we took from memory), and holes, edges of d or f bands and compounds of Pb, Bi or Po weren't tested."}, "notes": ["Spin–orbit coupling is left out. Where an edge is made of the levels of Ta or Br, other than s levels, it can change that carrier's mass severalfold, and the other values change with the mass.", "Masses are in electron masses, at the polar phonons' energy from each band edge, and α is the Fröhlich coupling. The model leaves out short-range forces, which can trap a carrier whatever its α.", "Here k is in the reciprocal vectors of the cell that is given."], "caution": "Some of these results are doubtful; see the notes after them.", "values": {"electron_frohlich_coupling": null, "electron_polaron_binding_meV": null, "electron_polaron_mass_m_e": null, "hole_frohlich_coupling": null, "hole_polaron_binding_meV": null, "hole_polaron_mass_m_e": null, "mean_longitudinal_polar_phonon_meV": 20}, "structure": {"cell": {"a": 12.271, "b": 7.081, "c": 8.775, "beta": 133.88}, "sites": [["Ta", "2a", 0, 0, 0], ["Ta", "4b", 0.2015, 0.2007, 0.0014], ["S", "2a", -0.0016, 0, 0.7253], ["Br", "2a", 0.4367, 0, 0.2709], ["Br", "2a", 0.5209, 0, 0.7766], ["Br", "2a", 0.91, 0, 0.2203], ["Br", "4b", 0.1819, 0.2534, 0.2686], ["Br", "4b", 0.2736, 0.2463, 0.7758]], "relaxed_in": "r²SCAN+rVV10", "starting_structure": "a calculated one from the Materials Project"}, "ground_state": {"method": "r²SCAN+rVV10", "program": "dft", "energy_above_hull_meV_per_atom": 0, "magnetic_order": "none"}, "notes_on_the_results": {"notes": ["ε∞ is 5.96 and ε₀ is 7.38, and 1/ε∞ − 1/ε₀, as a mean over directions, is 0.0304. The longitudinal polar modes that screen most lie between 11 and 25 meV.", "Electrons, at the zone-boundary point k = (1, 0, −0.5): the conductivity mass is 1.8, and α uses ⟨√m⟩² = 2.0. Summed over the polar modes, α is 1.14, and with a mean phonon of 20 meV the length √(ħ/2mω) is 9.7 Å. The polaron is bound by 23.4 meV, and its mass is 2.3. With the band's anisotropy, the coupling is taken to add to the polaron's mass as α = 1.26 would in a round band. By direction and band, the masses run from about 1.3 to 5.1 or more, so one mass stands for them only roughly. None of these numbers for the electrons counts as a value, since in r²SCAN+rVV10 another valley at Γ, or a flat stretch of the band, lies within 0.05 eV of their edge, and the model leaves that out.", "Holes, at a point near k = (0.46, 0.59, −0.35): the conductivity mass is 4.3, and α uses ⟨√m⟩² = 4.4. Summed over the polar modes, α is 1.66, and with a mean phonon of 20 meV the length √(ħ/2mω) is 6.5 Å. The polaron is bound by 34.4 meV, and its mass is 5.9. None of these numbers for the holes counts as a value, since in r²SCAN+rVV10 another valley at a point near k = (0.79, 0, −0.54), or a flat stretch of the band, lies within 0.05 eV of their edge, and the model leaves that out.", "With so narrow a calculated gap, ε∞ and a light band's mass can be far off, and the polarons' values with them.", "The remaining notes are on the crystal's structure and ground state.", "At its size, the gap in r²SCAN+rVV10 is typically 20 to 40% too narrow, by our tests, and can be under half the real one."]}, "run_times": {"this_property": ["r²SCAN+rVV10 finite-difference Γ-point phonons with their ground state (11 atoms, 100 k-points): 2.9 min on 16 vCPUs (AMD EPYC).", "r²SCAN DFPT permittivity and Born charges with their ground state (11 atoms, 100 k-points, further k-points of its own for the field's response): 23 s on 16 vCPUs (AMD EPYC).", "r²SCAN+rVV10 single point with band energies, 2 runs (11 atoms, 32 k-points): 12 s (bands at 105 k-points) and 30 s (bands at 393 k-points) on 16 vCPUs (AMD EPYC).", "r²SCAN+rVV10 single point with band energies, 6 runs (11 atoms, 32 k-points): from 12 s (bands at 5 k-points) to 14 s (bands at 11 k-points) on 4 vCPUs (AMD EPYC), summing to 77 s.", "Together these used 69 vCPU-minutes."]}}